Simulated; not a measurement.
{"formula": "Au3In2Sn2", "space_group": "C2/m", "property": "Mössbauer parameters", "of": {"nucleus": "197Au"}, "method": {"name": "r²SCAN", "program": "dft", "known_error": "Those of linear gold(I) were 11 to 38% too small, and those of square-planar gold(III) up to 1.9 mm/s off, most of all where the measured one is near zero."}, "notes": ["Spin–orbit coupling is left out, which can move the gradients at and beside Au, In and Sn. In our tests it moved some heavy elements' by next to nothing, and Bi's in Bi₂Se₃ by over half.", "The line was fitted to shifts from −1.47 to +2.45 mm/s, so one outside that range may be further off."], "structure": {"cell": {"a": 13.593, "b": 3.779, "c": 6.462, "beta": 90.9}, "sites": [["Au", "2a", 0, 0, 0], ["Au", "4i", 0.2541, 0, 0.3186], ["In", "4i", 0.3507, 0, 0.9222], ["Sn", "4i", 0.0944, 0, 0.6217]], "relaxed_in": "r²SCAN", "starting_structure": "a calculated one from the Alexandria database"}, "values": {"sites": {"Au1": {"isomer_shift_mm_per_s": null, "quadrupole_splitting_mm_per_s": -2.16, "Vzz_1e21_V_per_m2": -20.4, "asymmetry": 0.08, "Vzz_axis": "at 18° to its shortest bond (to Sn)"}, "Au2": {"isomer_shift_mm_per_s": null, "quadrupole_splitting_mm_per_s": 0.74, "Vzz_1e21_V_per_m2": 6.82, "asymmetry": 0.36, "Vzz_axis": "along b"}}}, "ground_state": {"method": "r²SCAN", "program": "dft", "energy_above_hull_meV_per_atom": 79, "magnetic_order": "none"}, "notes_on_the_results": {"notes": ["The parameters are for atoms at rest. Velocities are for the γ ray of 77.3 keV. The splitting has the sign of eQVzz, for the ground level's tabulated quadrupole moment Q of +547 mb (Stone, IAEA, INDC(NDS)-0833, 2021). A site's number counts its element's sites in the structure's order.", "At Au1 the isomer shift comes out as +4.77 mm/s.", "At Au2 the isomer shift comes out as +3.66 mm/s.", "By Löwdin's projections in the DFT code, Au1's d orbitals hold 9.62 electrons, and dxy + dx²−y² − (dxz + dyz)/2 − dz² is +0.03, with z along the axis of Vzz; Au2's d orbitals hold 9.63 electrons, and dxy + dx²−y² − (dxz + dyz)/2 − dz² is 0.00, with z along the axis of Vzz. These counts move charge from anions to cations, so they compare only between sites with like neighbours, and to about 0.03 electron. A positive imbalance makes Vzz more positive, but uneven p orbitals, which aren't counted, often outweigh it.", "The isomer shift is against a source in Pt, from the density at the nucleus by a straight line that is fitted to the measured shifts of 12 sites. It misses those by nearly a fifth of their range, so the shift isn't given as a value."]}, "run_times": {"this_property": ["r²SCAN single point with electric field gradients (7 atoms, 2,520 k-points): 29 s on 16 vCPUs (Intel Xeon).", "r²SCAN single point with electric field gradients on a coarser k-mesh as a check (7 atoms, 1,250 k-points): 1.7 min on 4 vCPUs (Intel Xeon).", "r²SCAN single point (7 atoms, 600 k-points): 23 s on 16 vCPUs (Intel Xeon).", "Together these used 21 vCPU-minutes."]}}